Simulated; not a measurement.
{"formula": "BaSr4Mo5O15", "space_group": "P4/mmm", "property": "altermagnetism and spin splitting", "method": {"name": "r²SCAN+U (U = 2.7 eV on Mo)", "program": "dft", "known_error": "Its classing of a given order agreed with a second analysis for all 137 antiferromagnets in our tests, so it is as sure as the calculated order and structure."}, "notes": ["These values belong to the calculated collinear order, which may well not be the real one, and another order would have others.", "In the calculated order, spins are parallel out to 3.94 Å, and opposed in all of the Mo1–Mo1 pairs at 4.05 Å and in all of the Mo2–Mo2 pairs at 4.05 Å. An element's sites are numbered as they come in the structure. The real crystal's pattern can be another.", "The remaining notes are on the crystal's structure and ground state.", "r²SCAN+U can choose the wrong magnetic order, or give one to a crystal that really has none."], "caution": "Some of these results are doubtful; see the notes after them.", "values": {"is_altermagnet": false, "largest_spin_moment_within_a_sphere_μB": 1.27}, "structure": {"cell": {"a": 4.054, "c": 19.849}, "sites": [["Ba", "1a", 0, 0, 0], ["Sr", "2g", 0, 0, 0.2012], ["Sr", "2g", 0, 0, 0.4044], ["Mo", "1d", 0.5, 0.5, 0.5], ["Mo", "2h", 0.5, 0.5, 0.1041], ["Mo", "2h", 0.5, 0.5, 0.3025], ["O", "1c", 0.5, 0.5, 0], ["O", "2e", 0, 0.5, 0.5], ["O", "2h", 0.5, 0.5, 0.2074], ["O", "2h", 0.5, 0.5, 0.3982], ["O", "4i", 0, 0.5, 0.1077], ["O", "4i", 0, 0.5, 0.303]], "relaxed_in": "r²SCAN+U (U = 2.7 eV on Mo)", "starting_structure": "a guess, made by putting other elements into another crystal's structure, and relaxing or resizing it with learned potentials"}, "ground_state": {"method": "r²SCAN+U", "program": "dft", "energy_above_hull_meV_per_atom": 29, "magnetic_order": "antiferromagnetic", "kind_of_order_is_decided_in_this_method": false}, "notes_on_the_results": {"notes": ["It isn't an altermagnet, since a translation takes one spin's atoms to the other's, which makes the two spins' bands the same at every k-point. It isn't ranked against other sorts of order, since a lower state was reached in which they weren't tried.", "The remaining notes are on the crystal's structure and ground state.", "The magnetic order is undecided, since a last start reached a state below the one that is given, and no other orders were tried there.", "Relaxed from bonds that are long and short in turn from ion to ion, which the starting structure's symmetry forbids, the crystal reaches a state with opposed spins that lies 56 meV per Mo below the state that is given. That shifts atoms by up to 0.09 Å, and the gain includes any tilts or other moves that come with it. So it would distort, and the values are the undistorted crystal's.", "The crystal comes out as a metal with its U, which suits insulators: a U favours moments, and an order of charges or orbitals that would open a gap can be missed."]}}